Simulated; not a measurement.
{"material": "amorphous As₃₉Sb₂₄Se₃₇", "nominal_atomic_percent": {"As": 39.0, "Sb": 24.0, "Se": 37.0}, "how_its_cells_were_made": "A learned potential (a NEP) cooled 6 melts of about 100 atoms (starting temperature 1200 K) at 0.7 K/ps, under 0.3 GPa, and another, PET-MAD, annealed them. VASP, in r²SCAN+rVV10 without spin, then relaxed each glass's atoms and volume at 0 K. The melts were cooled under a load, which was chosen to bring six trial glasses near their measured densities. So fast a quench leaves more disorder than a real glass has, and the composition may really crystallise or unmix.", "cell": "Number 3 of 6. One cell's values scatter about the glass's.", "atoms_in_the_cell": {"As": 38, "Sb": 24, "Se": 36}, "structure": {"method": "A learned potential's quench, last relaxed in r²SCAN+rVV10 by our DFT code.", "cubic_cell_side_angstrom": 14.046, "positions_angstrom": {"As": [[4.7, 5.67, 9.15], [4.26, 1.06, 7.53], [13.43, 1.43, 1.82], [3.79, 8.83, 9.41], [7.09, 7.38, 10.99], [0.47, 9.67, 0.24], [11.93, 2.68, 0.26], [3.08, 10.2, 4.9], [8.47, 6.37, 9.18], [6.47, 11.23, 10.63], [13.86, 9.1, 11.92], [5.74, 2.02, 9.32], [8.46, 11.91, 9.22], [5.89, 5.25, 11.32], [6.1, 9.51, 8.88], [13.67, 3.15, 3.6], [4.7, 12.84, 9.9], [3.94, 11.33, 1.61], [1.9, 10.39, 2.69], [6.38, 2.08, 4.95], [6.16, 4.05, 7.94], [3.69, 9.34, 11.81], [8.89, 8.4, 7.85], [10.18, 0.88, 0.22], [2.45, 7.23, 12.22], [1.12, 12.72, 3.16], [4.53, 3.25, 6.27], [3.08, 2.8, 2.84], [3.29, 13.68, 2.29], [1.64, 10.62, 11.25], [10.75, 4.28, 10.81], [6.3, 0.08, 6.49], [10.49, 6.77, 10.53], [2.06, 12.44, 5.48], [5.13, 11.25, 3.86], [9.05, 1.98, 2.13], [4.19, 13.42, 4.6], [9.03, 2.04, 12.42]], "Sb": [[9.42, 12.08, 3.94], [12.36, 9.26, 2.05], [8.71, 5.08, 4.32], [1.42, 0.81, 10.14], [8.04, 3.71, 0.31], [2.97, 11.24, 8.61], [1.76, 1.9, 0.63], [8.37, 10.67, 13.39], [13.12, 5.85, 0.99], [11.58, 0.12, 9.42], [2.96, 2.98, 11.38], [13.08, 1.31, 11.69], [12.34, 13.92, 5.47], [6.81, 0.52, 2.36], [12.89, 3.83, 7.98], [12.47, 9.31, 7.67], [1.75, 12.12, 13.45], [4.48, 5.84, 4.46], [5.53, 2.23, 0.38], [6.75, 0.61, 12.32], [0.72, 7.0, 6.3], [12.02, 11.05, 11.78], [7.7, 8.87, 4.35], [6.61, 6.96, 1.21]], "Se": [[13.24, 12.86, 13.33], [10.93, 7.2, 7.17], [5.28, 10.97, 7.13], [10.4, 3.27, 8.61], [8.84, 7.65, 2.4], [8.97, 7.05, 12.46], [13.13, 12.02, 9.64], [10.19, 9.78, 4.88], [9.68, 9.8, 9.74], [0.26, 7.78, 8.77], [6.27, 9.35, 0.04], [13.3, 7.09, 3.22], [4.32, 5.84, 13.04], [11.1, 4.38, 1.83], [3.73, 13.54, 12.01], [9.62, 13.16, 10.95], [4.93, 8.0, 2.99], [1.91, 7.76, 0.51], [13.17, 4.03, 10.66], [7.33, 6.75, 5.88], [2.57, 5.13, 2.76], [11.61, 7.75, 0.04], [3.25, 7.17, 6.46], [1.54, 1.99, 4.55], [11.64, 13.05, 3.09], [7.63, 0.8, 8.47], [13.99, 9.42, 5.52], [1.26, 3.95, 13.15], [10.11, 11.04, 1.16], [11.89, 2.48, 5.12], [6.64, 4.48, 2.91], [6.91, 12.81, 0.14], [2.52, 4.64, 9.44], [0.16, 1.59, 7.93], [10.03, 13.3, 6.37], [8.41, 2.92, 5.81]]}}, "density": {"method": "The volume that VASP's r²SCAN+rVV10 gave after the learned potential's quench.", "known_error": "It was about 4% under the measured density in 32 chalcogenide glasses and films.", "g_per_cm3": 5.16}, "thermal_conductivity": {"method": "Calculated by the harmonic theory of Allen and Feldman, in r²SCAN+rVV10 without spin, by our plane-wave PAW DFT code. That relaxed the cell's atoms again at its volume, to 0.003 eV/Å, and found its force constants by perturbation theory, at 300 eV and Γ. They were interpolated to 4×4×4 wavevectors, with the long-ranged forces of the Born charges. A mode's diffusivity sums its couplings to the others by the heat flux, and we gave that sum's delta function a Gaussian's standard deviation of 0.39 meV, which is four spacings of the lower half of the modes. The modes have Bose–Einstein statistics, and the structure is frozen at every temperature. Anharmonicity, the long free paths of sound waves, any electrons' heat and a film's interfaces are left out.", "known_error": "It usually reads low, and it failed its check on changes. For about 35 chalcogenide glasses and films at room temperature, it gave a median of about 0.75 of the measured value, and 0.6 to 1.15 for eight in ten. Most bulk selenides read about 0.7, as did Ge₂Sb₂Te₅, the best-measured film, while one laboratory's films and two Te-rich glasses mostly read high. It followed the changes among bulk Ge–Ga–Se glasses, but among like tellurides it did worse than assuming none. Other temperatures are unchecked, and many such glasses soften or crystallise below 600 K.", "cautions": ["Some of these results are doubtful; see the notes after them."], "at_300_k_w_per_m_k": 0.159, "along_x_y_and_z_at_300_k_w_per_m_k": [0.16, 0.173, 0.143], "by_temperature_w_per_m_k": {"100 K": 0.144, "150 K": 0.153, "200 K": 0.156, "250 K": 0.158, "300 K": 0.159, "400 K": 0.16, "500 K": 0.16, "600 K": 0.161}, "notes_on_the_results": {"cautions": ["In this cell, some interpolated modes away from Γ are imaginary, and are left out."]}}, "dielectric_response": {"method": "Perturbation theory in r²SCAN+rVV10 by our DFT code, on one shifted k-point, with the ions' part from the harmonic modes at Γ. One soft mode can dominate that part in a cell.", "known_error": "These weren't checked against measurements, and defect levels in a quenched cell's gap can inflate them. In 99 chalcogenide cells the electronic constant was a median 6% above that of a method in VASP, and the static one 9%. In this cell, the program warned that the k-points may be too few for this response.", "electronic_dielectric_constant": 13.7, "static_dielectric_constant": 27.0, "mean_born_charges_e": {"As": 0.41, "Sb": 2.52, "Se": -2.11}}, "run_times": ["r²SCAN+rVV10 relaxation, perturbation theory with a field and Allen–Feldman sums in our DFT code (98 atoms): 791 s on 16 vCPUs (AMD EPYC)."]}